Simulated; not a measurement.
{"formula": "Li2HfO3", "space_group": "C2/c", "property": "point defect", "of": {"defect": "Cl on O's site", "site": ["O", "8f", 0.2298, 0.4243, 0.5135]}, "method": {"name": "HSE06 supercell at one k-point, with the atoms held where r²SCAN left them after a search in PBEsol, and corrected for its size", "program": "VASP 6.6.1, with our DFT code for the band gap and the permittivities, and pydefect 0.10.1 for the correction"}, "notes": ["Only the nearest neighbours are listed, so longer bonds may be left out.", "The remaining notes are on the crystal's structure and ground state.", "The gap in r²SCAN is typically 20 to 30% too narrow, by our tests."], "caution": "Some of these results are doubtful; see the notes after them.", "values": {"host_band_gap_eV": 6.02, "stable_charges": null, "transition_levels": [{"charges": "+1/-1", "above_valence_band_eV": null, "below_conduction_band_eV": null}]}, "structure": {"cell": {"a": 5.363, "b": 8.967, "c": 5.359, "beta": 112.29}, "sites": [["Li", "4e", 0, 0.2407, 0.25], ["Li", "4e", 0, 0.9249, 0.25], ["Hf", "4e", 0, 0.5913, 0.25], ["O", "4c", 0.25, 0.25, 0], ["O", "8f", 0.2298, 0.4243, 0.5135]], "relaxed_in": "r²SCAN", "starting_structure": "a calculated one from the Materials Cloud three-dimensional crystals database, as copied in the data set Massive Atomic Diversity"}, "ground_state": {"method": "r²SCAN", "program": "our DFT code", "energy_above_hull_meV_per_atom": 0, "magnetic_order": "none"}, "notes_on_the_results": {"notes": ["Charges from +1 to −3 were calculated, in a supercell of 96 atoms whose images lie 10.7 Å apart. There, at one mean-value k-point, away from Γ, VASP relaxed 20 defect structures with PBEsol, and then, with r²SCAN, the best at each charge that the defect held. A relaxation stops, often at its first step in the second functional, once it is predicted to gain under 4 meV more in the first or 8 meV in the second, and that gain is counted. One that runs out of steps may have up to 50 meV left. The size correction (after Kumagai and Oba) uses a static permittivity of 19 to 47 by axis. Of two sites it is on the one that is lowest at a charge of +1, by 0.65 eV in PBEsol. Its other charges were started only there, and on another site its levels may differ.", "VASP then ran HSE06 on five of the defect's structures and on the perfect cell, with the atoms held. Those are the states that were stable in r²SCAN or might become so, and the hybrid hasn't tested any other charge. The valence-band top is the perfect cell's highest level, moved by r²SCAN's step from its k-point to the true top, and the gap of 6.0 eV is HSE06's by our DFT code. These values leave out spin–orbit coupling, which narrows the ground state's gap by 0.02 eV.", "As the Fermi level rises through the gap, the defect's charge seems to go from +1 to −1. (+1/−1) isn't settled: at a charge of 0, the study in r²SCAN, with self-interaction taken out, traps its electron, and the hybrid binds it less than that study does, and by under 0.6 eV if at all, on a structure from that study. Whatever that state's energy, the charges +1 and −1 cross 5.76 eV above the valence-band top and 0.25 eV below the conduction-band bottom, so the donor level is at least that deep. The charge of −1 may not be stable at all, since the state at a charge of 0 may lie lower.", "Counting from the valence-band top, the study from r²SCAN's energies, in the same gap, has (+1/0) at 5.52 eV; (0/−1) unsettled at 5.97 eV. That study's energy at a charge of 0 isn't plain r²SCAN's, whose self-interaction tends to spread a carrier. The trapped electron's energy is taken from its orbital, as calculated in the same structure without that carrier.", "At a charge of +1, it has 4 Li at 2.23 to 2.47 Å and 2 Hf at 2.54 to 2.57 Å, where O had 4 Li at 2.03 to 2.38 Å and 2 Hf at 2.09 Å, and lies 0.4 Å off the site. At a charge of −1, it has 4 Li at 2.20 to 2.40 Å and 2 Hf at 2.47 to 2.51 Å, where O had 4 Li at 2.03 to 2.38 Å and 2 Hf at 2.09 Å, and lies 0.6 Å off the site.", "With self-interaction taken out, the study in r²SCAN traps an electron 0.50 eV from the conduction-band bottom, at a charge of 0. Methods can differ by half an eV or more on such a carrier, even on one structure.", "These further numbers aren't settled. A state at a charge of 0 isn't counted, since a carrier is bound less than in r²SCAN with its self-interaction taken out. If it is counted, then by HSE06's own states, at +1, 0, −1 and −2, the metastable (+1/0) lies 0.20 eV below the conduction-band bottom.", "In r²SCAN another spin lay about as low at a charge of −1. The hybrid wasn't run with that spin, so such a charge may be more stable than it seems here.", "HSE06 often makes so wide a gap too narrow, by a few tenths of an eV or, in the widest, by over 2 eV, so levels may lie further from one edge or both than is given, and one just inside the true gap may be missed."], "on_the_method": {"known_error": "Twenty donors' levels were 0.13 eV from measured ones on average, but the eight deeper than 0.1 eV were 0.3 off and the worst 1.2."}}, "run_times": {"this_property": ["Our DFT code, r²SCAN single point (12 atoms, 84 k-points): 6 s on 4 vCPUs (Intel Xeon 6975P-C).", "Our DFT code, HSE06 single point with band energies (12 atoms, 60 k-points, bands at 3 k-points): 42 s on 16 vCPUs (Intel Xeon).", "Our DFT code, r²SCAN single point with band energies (12 atoms, 180 k-points, bands at 4 k-points): 26 s on 4 vCPUs (Intel Xeon 6975P-C).", "Our DFT code, r²SCAN DFPT Γ-point phonons, permittivity and Born charges with their ground state (12 atoms, 84 k-points, further k-points of its own for the field's response): 33 s on 4 vCPUs (AMD EPYC 9R45).", "pydefect, finite-size charge corrections, 28 runs: 2 to 6 s each on 4 vCPUs, summing to 84 s.", "Its runs, timed or not, include those on the perfect crystal, and the semilocal search for the defect's structures."]}}